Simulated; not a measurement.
{"formula": "LiSbF6", "space_group": "R-3", "property": "dielectric response", "method": {"name": "r²SCAN perturbation theory, at 0 K", "program": "dft", "known_error": "In our tests against measurements, in r²SCAN, electronic permittivities of main-group and closed-shell compounds were typically 4% too high (65 crystals), and static ones under 20 were 4% off (85, mostly measured at room temperature)."}, "notes": ["The indices and the reflectance, at normal incidence, hold well below the gap and above the vibrations, and the polarisability is by Clausius and Mossotti's relation. A single permittivity is a mean over directions, and the single index and the reflectance follow from the mean electronic permittivity. The principal indices are listed lowest first, and the birefringence is their spread.", "Tensors have x along a and y in the plane of a and b, and a Born tensor is that of the atom at its site's listed position, with a row for each direction of the field.", "The listed frequencies are harmonic, at Γ and transverse, with each degenerate set given once. Stability away from Γ wasn't calculated.", "The values leave out spin–orbit coupling.", "The remaining notes are on the crystal's structure and ground state.", "The gap of a halide in r²SCAN is typically 25 to 35% too narrow, by our tests."], "caution": "The crystal's structure or ground state is in some doubt; see the notes after the results.", "structure": {"cell": {"a": 5.09, "c": 13.609}, "sites": [["Li", "3a", 0, 0, 0], ["Sb", "3b", 0, 0, 0.5], ["F", "18f", 0.0113, 0.3856, 0.2471]], "relaxed_in": "r²SCAN", "starting_structure": "a calculated one from the Materials Project"}, "values": {"static_permittivity": 4.87, "electronic_permittivity": 2.03, "ionic_permittivity": 2.84, "refractive_index": 1.42, "principal_refractive_indices": [1.424, 1.424, 1.424], "birefringence": 0.001, "reflectance_below_the_gap": 0.031, "electronic_polarisability_Å3_per_formula_unit": 6.2, "static_permittivity_tensor": [[4.73, 0, 0], [0, 4.73, 0], [0, 0, 5.15]], "electronic_permittivity_tensor": [[2.03, 0, 0], [0, 2.03, 0], [0, 0, 2.03]], "born_charges_e": [{"site": "Li", "mean": 1.22, "tensor": [[1.19, -0.14, 0], [0.14, 1.19, 0], [0, 0, 1.28]]}, {"site": "Sb", "mean": 4.06, "tensor": [[4.1, 0.08, 0], [-0.08, 4.1, 0], [0, 0, 4.0]]}, {"site": "F", "mean": -0.88, "tensor": [[-0.89, -0.21, 0.25], [-0.23, -0.87, 0.23], [0.25, 0.23, -0.88]]}], "infrared_active_frequencies_cm-1": [178, 209, 239, 250, 328, 335, 638, 641], "permittivity_that_each_adds": [0.1, 0.0, 0.78, 1.04, 0.45, 0.16, 0.21, 0.1], "other_optical_frequencies_cm-1": [103, 142, 288, 291, 555, 644], "highest_polar_longitudinal_frequency_cm-1": 700}, "ground_state": {"method": "r²SCAN", "program": "dft", "energy_above_hull_meV_per_atom": 0, "magnetic_order": "none"}, "notes_on_the_results": {"notes": ["Of the 2.84 that the ions add to the mean permittivity, 1.04 comes from the vibration at 250 cm⁻¹ (kinetic energy 58% F, 22% Li and 21% Sb), 0.78 from that at 239 cm⁻¹ (64% F, 19% Sb and 17% Li) and 0.45 from that at 328 cm⁻¹ (75% Li and 17% F). The lowest vibration that adds 0.1 or more is at 178 cm⁻¹ (98% F), and adds 0.10. The polar vibrations' mean frequency, weighted by what each adds and taken over inverse squares, is 267 cm⁻¹.", "The lowest optical vibration's kinetic energy is 100% F, and the highest one's 100% F.", "The structure's symmetry forbids piezoelectricity.", "The remaining notes are on the crystal's structure and ground state.", "Learned potentials relaxed some other structures of this formula and put them higher, and DFT didn't calculate them, so one may still be lower."]}, "run_times": {"this_property": ["r²SCAN DFPT Γ-point phonons, permittivity and Born charges with their ground state (8 atoms, 98 k-points, further k-points of its own for the field's response): 11 s on 16 vCPUs (AMD EPYC)."]}}